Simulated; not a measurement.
{"formula": "SrBi2O4", "space_group": "I4_1", "property": "dielectric response", "method": {"name": "r²SCAN perturbation theory, at 0 K", "program": "dft", "known_error": "In our tests of r²SCAN on salts of Pb or Bi, without spin–orbit coupling, the static permittivity was typically 17% from the measured one and up to 68% (12 crystals), and no electronic permittivity under 10 was compared with a measurement."}, "notes": ["r²SCAN can greatly overstate the polar distortion of a salt of Pb or Bi, and the frequencies and the static permittivity may then be well off.", "The indices and the reflectance, at normal incidence, hold well below the gap and above the vibrations, and the polarisability is by Clausius and Mossotti's relation. A single permittivity is a mean over directions, and the single index and the reflectance follow from the mean electronic permittivity. The principal indices are listed lowest first, and the birefringence is their spread.", "Tensors have x along a and y in the plane of a and b, and a Born tensor is that of the atom at its site's listed position, with a row for each direction of the field. An element's sites are numbered in the structure's order.", "The listed frequencies are harmonic, at Γ and transverse, with each degenerate set given once. Stability away from Γ wasn't calculated.", "The static permittivity is for a cell that keeps its shape, so it leaves out any part from a piezoelectric strain.", "The remaining notes are on the crystal's structure and ground state.", "With spin–orbit coupling a gap in r²SCAN is usually too narrow, so it needn't be nearer the real one than the gap without."], "caution": "The crystal's structure or ground state is in some doubt; see the notes after the results.", "structure": {"cell": {"a": 6.901, "c": 11.013}, "sites": [["Sr", "4a", 0, 0, 0], ["Bi", "8b", 0.0454, 0.2527, 0.621], ["O", "8b", -0.0065, 0.295, 0.862], ["O", "8b", 0.142, 0.3278, 0.4376]], "relaxed_in": "r²SCAN", "starting_structure": "a calculated one from the Alexandria database"}, "values": {"static_permittivity": 18.7, "electronic_permittivity": 4.56, "ionic_permittivity": 14.1, "refractive_index": 2.14, "principal_refractive_indices": [2.135, 2.136, 2.136], "birefringence": 0.001, "reflectance_below_the_gap": 0.131, "electronic_polarisability_Å3_per_formula_unit": 17.0, "static_permittivity_tensor": [[19.8, 0, 0], [0, 19.8, 0], [0, 0, 16.4]], "electronic_permittivity_tensor": [[4.56, 0, 0], [0, 4.56, 0], [0, 0, 4.56]], "born_charges_e": [{"site": "Sr", "mean": 2.66, "tensor": [[2.45, 0.67, 0], [0.6, 2.86, 0], [0, 0, 2.67]]}, {"site": "Bi", "mean": 3.46, "tensor": [[2.84, 0.79, -0.22], [0.78, 3.68, 0.91], [0.33, 0.72, 3.85]]}, {"site": "O1", "mean": -2.44, "tensor": [[-3.21, 0.02, 0.17], [0.42, -2.02, -0.11], [0.02, -0.01, -2.1]]}, {"site": "O2", "mean": -2.35, "tensor": [[-1.66, 0.68, 0.7], [0.33, -2.3, -0.28], [0.66, -0.42, -3.09]]}], "infrared_active_frequencies_cm-1": [54, 71, 82, 101, 104, 131, 144, 155, 172, 203, 216, 296, 360, 373, 422, 430, 457, 503, 523], "permittivity_that_each_adds": [0.28, 0.18, 0.92, 1.95, 0.01, 3.37, 0.46, 0.49, 0.13, 1.1, 2.27, 1.13, 0.55, 0.41, 0.19, 0.31, 0.12, 0.02, 0.25], "other_optical_frequencies_cm-1": [57, 86, 99, 166, 190, 253, 390, 430, 469, 526], "highest_polar_longitudinal_frequency_cm-1": 567}, "ground_state": {"method": "r²SCAN", "program": "dft", "energy_above_hull_meV_per_atom": 113, "magnetic_order": "none"}, "notes_on_the_results": {"notes": ["Of the 14.1 that the ions add to the mean permittivity, 3.37 comes from the vibration at 131 cm⁻¹ (kinetic energy 46% O, 33% Sr and 21% Bi), 2.27 from that at 216 cm⁻¹ (89% O and 10% Bi) and 1.95 from that at 101 cm⁻¹ (61% Sr, 22% Bi and 17% O). The lowest vibration that adds 0.1 or more is at 54 cm⁻¹ (83% Bi and 10% Sr), and adds 0.28. The polar vibrations' mean frequency, weighted by what each adds and taken over inverse squares, is 133 cm⁻¹.", "The lowest optical vibration's kinetic energy is 83% Bi and 10% Sr, and the highest one's 97% O.", "The remaining notes are on the crystal's structure and ground state.", "The crystal's relaxation moved far from the starting structure.", "The crystal lies 113 meV per atom above another structure of this formula, one from the Materials Project in space group C2/m.", "Without spin–orbit coupling, a wide gap in r²SCAN of an oxide of Bi is typically within about 10% of the measured edge of absorption."]}, "run_times": {"this_property": ["r²SCAN DFPT Γ-point phonons, permittivity and Born charges with their ground state (14 atoms, 4×4×4 k-mesh, further k-points of its own for the field's response): 41 s on 16 vCPUs (AMD EPYC)."]}}